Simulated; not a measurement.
{"formula": "LaMn2SiC", "space_group": "Cmcm", "property": "electric field gradients and quadrupole couplings", "method": {"name": "r²SCAN", "program": "dft", "known_error": "In our tests on 74 crystals, none a known magnet or with a U, 83 quadrupole couplings lay typically 10% from the measured ones, but small ones can be far off, and in four salts with nearly degenerate d orbitals Fe's Mössbauer splittings were mostly 1.6 to 3 times too large."}, "notes": ["The gradients are for atoms at rest. Vzz is the tensor's principal value of largest size. A coupling is the size of eQVzz/h, for the isotope's tabulated quadrupole moment Q (Stone, IAEA, INDC(NDS)-0833, 2021).", "The gradients are those of the magnetic state, whose order, uneven filling of the orbitals or slight distortion can give a site a gradient or an asymmetry that the structure's symmetry forbids. Where it makes a site's atoms differ, the largest is given. An NQR line leaves out the hyperfine field of that order, which would split it.", "The remaining notes are on the crystal's structure and ground state.", "r²SCAN can give a metal moments that are too large, or that the real one lacks, and can choose the wrong order."], "caution": "Some of these results are doubtful; see the notes after them.", "structure": {"cell": {"a": 3.978, "b": 11.109, "c": 7.24}, "sites": [["La", "4c", 0, 0.4528, 0.25], ["Mn", "8f", 0, 0.1665, 0.0612], ["Si", "4c", 0, 0.7329, 0.25], ["C", "4a", 0, 0, 0]], "relaxed_in": "r²SCAN", "starting_structure": "a calculated one from the Alexandria database"}, "values": {"sites": {"La": {"Vzz_1e21_V_per_m2": -7.15, "asymmetry": 0.09, "isotope": "139La", "quadrupole_coupling_size_MHz": 35.6, "highest_NQR_line_MHz": 7.62}, "Mn": {"Vzz_1e21_V_per_m2": 3.68, "asymmetry": 0.52, "Vzz_axis": "along a", "isotope": "55Mn", "quadrupole_coupling_size_MHz": 29.4, "highest_NQR_line_MHz": 8.41}, "Si": {"Vzz_1e21_V_per_m2": -1.02, "asymmetry": 0.82}, "C": {"Vzz_1e21_V_per_m2": -2.71, "asymmetry": 0.56}}}, "ground_state": {"method": "r²SCAN", "program": "dft", "energy_above_hull_meV_per_atom": 41, "magnetic_order": "antiferromagnetic"}, "notes_on_the_results": {"notes": ["By Löwdin's projections, Mn's d orbitals hold 5.64 electrons, and dxy + dx²−y² − (dxz + dyz)/2 − dz² is +0.03, with z along the axis of Vzz. These counts move charge from anions to cations, so they compare only between sites with like neighbours, and to about 0.03 electron. A positive imbalance makes Vzz more positive, but uneven p orbitals, which aren't counted, often outweigh it.", "At La, Si and C, a coarser mesh of k-points may change the gradient by up to a quarter, or by 0.04 × 10²¹ V/m² where it is small.", "Where the asymmetry is near 1, Vzz's sign and axis say little."]}, "run_times": {"this_property": ["r²SCAN single point with electric field gradients, 2 runs (20 atoms, spin-polarised): 31 s (270 k-points) and 59 s (576 k-points) on 16 vCPUs (AMD EPYC).", "r²SCAN single point (20 atoms, 270 k-points, spin-polarised): 45 s on 16 vCPUs (AMD EPYC).", "Together these used 36 vCPU-minutes."]}}